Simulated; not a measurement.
{"formula": "Sc2Co3Si4", "space_group": "Cmce", "property": "Bader charges", "method": {"name": "r²SCAN, with Bader's analysis of the density", "program": "our DFT code", "known_error": "In our tests on over 100 crystals, our DFT code's and VASP's mean charges of an element differed by 0.01 e in the median, and by about 0.3 e at most, in perchlorates, where our DFT code's match a calculation with all the electrons."}, "notes": ["Sites are numbered by element in the order of the structure's list, and are given only where an element's atoms differ by 0.05 e or more.", "A Bader charge is not an oxidation state: in a salt it's usually smaller, and in an alloy it also counts how the atoms share the space.", "Our own script averages the atoms' charges, and gives any maximum of the density on a bond between two like atoms of a non-metal or metalloid to those atoms.", "Electrons between the atoms, as in an electride, count as an atom's unless the density has a maximum there.", "The remaining notes are on the crystal's structure and ground state.", "r²SCAN puts the magnetic metals Cr, Fe and Co too low in energy beside many of their compounds, so one that has been made can seem unstable, most of all where that element is among its competing phases."], "structure": {"cell": {"a": 5.165, "b": 13.651, "c": 6.73}, "sites": [["Sc", "8f", 0, 0.1077, 0.3995], ["Co", "4a", 0, 0, 0], ["Co", "8e", 0.25, 0.267, 0.25], ["Si", "8e", 0.25, 0.4351, 0.25], ["Si", "8f", 0, 0.1798, 0.0188]], "relaxed_in": "r²SCAN", "starting_structure": "a calculated one from the Alexandria database"}, "values": {"mean_charges_e": {"Sc": 1.54, "Co": -0.76, "Si": -0.2}, "charges_of_unlike_sites_e": {"Co1": -0.86, "Co2": -0.71, "Si1": -0.32, "Si2": -0.09}, "mean_basin_volumes_Å3": {"Sc": 10.1, "Co": 13.5, "Si": 14.5}}, "ground_state": {"method": "r²SCAN", "program": "our DFT code", "energy_above_hull_meV_per_atom": 44, "magnetic_order": "none"}, "run_times": {"this_property": ["Our DFT code, r²SCAN single point with Bader charges (18 atoms, 420 k-points): 29 s on 16 vCPUs (AMD EPYC)."]}}